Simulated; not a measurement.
{"formula": "Ni2PtZn", "space_group": "P4/mmm", "property": "relaxed structure and formation energy", "method": {"name": "r²SCAN", "program": "dft", "known_error": "On magnetic metals in our tests, it missed measured formation enthalpies by 0.08 eV per atom and volumes by 2% on average. Its competing phases and elements may have used any of our builds. Put on one zero, their energies agreed within 0.13 meV per atom in nine of ten, but about one magnetic run in fifty ended in another state."}, "notes": ["A learned potential took the relaxation's first steps, and DFT finished it. No distortion of lower symmetry was looked for, except any that an order of spins or orbitals brings, so the crystal may be unstable against one.", "The values with spin–orbit coupling rest on a further run, with no atom moved and the spins started along c. All the others leave it out.", "The hull is built from a list of measured and predicted phases of these elements, in the same method. Most of those were relaxed by a learned potential and then loosely by DFT, which in a few left the potential's cell as it was.", "In our tests the cohesive energies of 22 transition metals missed by 0.4 eV per atom on average, and a compound carries its elements' errors in proportion.", "The states at the Fermi level are averaged over about 0.1 eV.", "The formation energy is relative to ferromagnetic fcc Ni, fcc Pt and hcp Zn.", "Our list of phases has no other structure of this formula, so none was compared.", "r²SCAN can give a metal moments that are too large, or that the real one lacks, and can choose the wrong order."], "values": {"formation_energy_eV_per_atom": -0.258, "energy_above_hull_meV_per_atom": 58, "cohesive_energy_eV_per_atom": 4.37, "band_gap_eV": 0.0, "states_at_fermi_level_per_eV_per_atom": 0.63, "unenhanced_sommerfeld_coefficient_mJ_per_K2_per_mol_of_atoms": 1.48, "density_g_per_cm3": 12.64, "volume_Å3_per_atom": 12.41, "magnetic_order": "ferromagnetic", "kind_of_order_is_decided_in_this_method": true, "net_moment_μB_per_formula_unit": 1.4, "formation_energy_with_spin_orbit_eV_per_atom": -0.25, "band_gap_with_spin_orbit_eV": 0.0, "states_at_fermi_level_with_spin_orbit_per_eV_per_atom": 0.67, "dimensions_of_bonding": 3, "is_polar": false, "nearest_neighbours_Å": {"Ni–Ni": 2.58, "Pt–Zn": 2.58}, "neighbours": {"Ni": "4 Ni at 2.58 Å, 4 Pt at 2.61 Å and 4 Zn at 2.61 Å [cuboctahedron]", "Pt": "4 Zn at 2.58 Å and 8 Ni at 2.61 Å [cuboctahedron]", "Zn": "4 Pt at 2.58 Å and 8 Ni at 2.61 Å [cuboctahedron]"}, "shortest_distances_of_other_pairs_Å": {"Pt–Pt": 3.64, "Zn–Zn": 3.64}, "lowest_mixture_of_other_formulas": [{"formula": "PtZn", "space_group": "P4/mmm", "share_of_atoms": 0.5, "formation_energy_eV_per_atom": -0.632, "structure_is_from": "the Materials Project"}, {"formula": "Ni", "share_of_atoms": 0.5}], "energy_above_that_mixture_meV_per_atom": 58}, "structure": {"cell": {"a": 3.643, "c": 3.739}, "sites": [["Ni", "2e", 0, 0.5, 0.5], ["Pt", "1a", 0, 0, 0], ["Zn", "1c", 0.5, 0.5, 0]], "relaxed_in": "r²SCAN", "before_relaxation": {"source": "a calculated one from the Alexandria database", "space_group": "P4/mmm", "cell": {"a": 3.699, "c": 3.746}, "sites": [["Ni", "2e", 0, 0.5, 0.5], ["Pt", "1a", 0, 0, 0], ["Zn", "1c", 0.5, 0.5, 0]]}}, "run_times": {"relaxation_and_ground_state": ["The learned potential PET-OMat, first guess at the structure, which DFT may not use (4 atoms): 8 s on 4 vCPUs (AMD EPYC).", "r²SCAN single point, 10 runs: from 7 s (4 atoms, 180 k-points, spin-polarised) to 41 s (8 atoms, 968 k-points, spin-polarised) on 4 vCPUs (AMD EPYC), summing to 3.2 min.", "r²SCAN single point, 3 runs (spin-polarised): from 13 s (16 atoms, 256 k-points, light settings) to 51 s (16 atoms, 1,014 k-points) on 16 vCPUs (AMD EPYC), summing to 79 s.", "r²SCAN relaxation (4 atoms, 686 k-points, spin-polarised, 4 steps): 14 s on 4 vCPUs (AMD EPYC).", "r²SCAN relaxation, 3 runs (spin-polarised): from 15 s (4 atoms, 4,056 k-points, 5 steps) to 17 s (8 atoms, 968 k-points, 4 steps) on 16 vCPUs (AMD EPYC), summing to 49 s.", "r²SCAN single point, 3 runs (spin-polarised, light settings): from 66 s (4 atoms, 864 k-points) to 4.2 min (16 atoms, 6×6×6 k-mesh) on 4 vCPUs (AMD EPYC), summing to 6.9 min.", "r²SCAN single point with band energies (4 atoms, 4,056 k-points, bands at 370 k-points, spin-polarised): 12 s on 16 vCPUs (AMD EPYC).", "r²SCAN single point with density of states (4 atoms, 2,662 k-points, spin-polarised): 25 s on 4 vCPUs (AMD EPYC).", "r²SCAN+SOC single point with density of states (4 atoms, 2,662 k-points): 21 s on 16 vCPUs (AMD EPYC).", "Together these used 87 vCPU-minutes."]}}